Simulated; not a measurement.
{"formula": "NiPt5", "space_group": "Cmmm", "property": "Bader charges", "method": {"name": "r²SCAN, with Bader's analysis of the density", "program": "our DFT code", "known_error": "In our tests on over 100 crystals, our DFT code's and VASP's mean charges of an element differed by 0.01 e in the median, and by about 0.3 e at most, in perchlorates, where our DFT code's match a calculation with all the electrons."}, "notes": ["A Bader charge is not an oxidation state: in a salt it's usually smaller, and in an alloy it also counts how the atoms share the space.", "Our own script averages the atoms' charges, and gives any maximum of the density on a bond between two like atoms of a non-metal or metalloid to those atoms.", "Electrons between the atoms, as in an electride, count as an atom's unless the density has a maximum there.", "The values leave out spin–orbit coupling.", "The remaining notes are on the crystal's structure and ground state.", "r²SCAN can give a metal moments that are too large, or that the real one lacks, and can choose the wrong order."], "caution": "The crystal's structure or ground state is in some doubt; see the notes after the results.", "values": {"mean_charges_e": {"Ni": 0.57, "Pt": -0.11}, "mean_basin_volumes_Å3": {"Ni": 9.8, "Pt": 15.7}}, "structure": {"cell": {"a": 3.875, "b": 11.663, "c": 3.906}, "sites": [["Ni", "2a", 0, 0, 0], ["Pt", "2c", 0.5, 0, 0.5], ["Pt", "4i", 0, 0.3403, 0], ["Pt", "4j", 0, 0.1653, 0.5]], "relaxed_in": "r²SCAN", "starting_structure": "a calculated one from the Alexandria database"}, "ground_state": {"method": "r²SCAN", "program": "our DFT code", "energy_above_hull_meV_per_atom": 0, "magnetic_order": "ferromagnetic", "kind_of_order_is_decided_in_this_method": false}, "notes_on_the_results": {"notes": ["The remaining notes are on the crystal's structure and ground state.", "A distortion to a lower symmetry strains the crystal by up to 0.3% and shifts atoms by up to 0.02 Å, which is averaged out in the structure that is given.", "Spin–orbit coupling takes the ground state's density of states at the Fermi level from 1.03 to 1.34 per eV per atom. So large a change may come from a sharp peak, and is then unreliable."]}, "run_times": {"this_property": ["Our DFT code, r²SCAN single point with Bader charges (12 atoms, 486 k-points, spin-polarised): 96 s on 16 vCPUs (AMD EPYC)."]}}